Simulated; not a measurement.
{"formula": "RbNaSrBr4", "space_group": "P2_1/m", "property": "band gap", "method": {"name": "HSE06, without phonons or spin–orbit coupling, but for the values that name the coupling", "program": "dft"}, "structure": {"cell": {"a": 7.681, "b": 7.406, "c": 8.889, "beta": 101.09}, "sites": [["Rb", "2e", 0.1485, 0.25, 0.0696], ["Na", "2e", 0.3791, 0.25, 0.7021], ["Sr", "2e", 0.8201, 0.25, 0.5454], ["Br", "2e", 0.4273, 0.25, 0.4033], ["Br", "2e", 0.7206, 0.25, 0.8634], ["Br", "4f", 0.111, -0.0032, 0.7168]], "relaxed_in": "r²SCAN+rVV10", "starting_structure": "a calculated one from the Alexandria database"}, "values": {"band_gap_eV": 5.11, "gap_type": "direct", "valence_top_at": "Γ", "conduction_bottom_at": "Γ", "least_direct_gap_eV": 5.11, "band_gap_with_spin_orbit_eV": 5.03}, "ground_state": {"method": "r²SCAN+rVV10", "program": "dft", "energy_above_hull_meV_per_atom": 93, "band_gap_eV": 4.51, "magnetic_order": "none"}, "notes_on_the_results": {"notes": ["The gap with spin–orbit coupling is HSE06's, less the 0.08 eV that the coupling takes from the gap in r²SCAN on this structure."], "on_the_method": {"known_error": "In our tests on ten ionic halides to which it gave 4 to 6 eV, HSE06 was 1.1 to 2.6 eV narrower than the measured band gap."}}, "run_times": {"this_property": ["HSE06 single point with band energies (14 atoms, 12 k-points, bands at 7 k-points): 21 s on 16 vCPUs (Intel Xeon).", "r²SCAN single point (14 atoms, 3×3×3 k-mesh): 11 s on 4 vCPUs (Intel Xeon).", "r²SCAN single point (14 atoms, 80 k-points): 9 s on 16 vCPUs (Intel Xeon).", "r²SCAN single point with band energies (14 atoms, 3×3×3 k-mesh, bands at 75 k-points): 16 s on 16 vCPUs (Intel Xeon).", "r²SCAN single point with band energies (14 atoms, 3×3×3 k-mesh, bands at 5 k-points): 21 s on 4 vCPUs (Intel Xeon).", "r²SCAN+SOC single point with band energies (14 atoms, 3×3×3 k-mesh, with a search for the band edges over many further k-points): 18 s on 16 vCPUs (Intel Xeon).", "Together these used 19 vCPU-minutes.", "Of these, the runs added for a study of the band edges with spin–orbit coupling (methods run: r²SCAN, r²SCAN+SOC) used 14 vCPU-minutes.", "A calculation may also rest on runs that weren't added for it."]}}